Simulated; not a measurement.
{"formula": "Ag2PSe3", "space_group": "P2_12_12_1", "property": "effective masses", "method": {"name": "r²SCAN without spin–orbit coupling or phonons, as the bare bands' conductivity masses, averaged over each edge's carriers at 300 K", "program": "The DFT code and BoltzTraP2 26.3.1", "known_error": "In our tests against HSE06 with spin–orbit coupling, r²SCAN's mean masses were 8% off for the electrons of 12 semiconductors and 13% off for the holes of nine, which were mostly too light."}, "notes": ["A carrier's mass is the harmonic mean over directions.", "The distance to the next band is the least at one k-point, among the states within 0.1 eV of the edge.", "Coordinates of k are in the reciprocal axes of the conventional cell.", "The remaining notes are on the crystal's structure and ground state.", "r²SCAN puts Cu's and Ag's filled d levels too high, so such a compound's gap is typically 0.6 to 1.1 eV too narrow, and can close."], "caution": "Some of these results are doubtful; see the notes after them.", "structure": {"cell": {"a": 6.583, "b": 11.653, "c": 14.475}, "sites": [["Ag", "4a", 0.0325, 0.1966, 0.1094], ["Ag", "4a", 0.081, 0.3834, 0.6256], ["Ag", "4a", 0.0884, 0.6391, 0.6122], ["Ag", "4a", 0.2279, 0.2883, 0.3715], ["P", "4a", 0.07, 0.0049, 0.4558], ["P", "4a", 0.1112, 0.9707, 0.2991], ["Se", "4a", 0.0831, 0.6753, 0.0367], ["Se", "4a", 0.1103, 0.363, 0.9859], ["Se", "4a", 0.1288, 0.9868, 0.0187], ["Se", "4a", 0.1937, 0.4725, 0.2616], ["Se", "4a", 0.2051, 0.8831, 0.745], ["Se", "4a", 0.2364, 0.1962, 0.7867]], "relaxed_in": "r²SCAN", "starting_structure": "a measured one from the Crystallography Open Database"}, "values": {"electron_mass_mₑ": 0.65, "electron_masses_by_direction_mₑ": {"along b": 0.42, "along a": 0.5, "along c": 3.9}, "electron_density_of_states_mass_mₑ": 1.3, "effective_density_of_conduction_states_at_300_K_per_cm3": 3.9e+19, "conduction_bottom_at": "Γ", "distance_to_the_next_conduction_band_eV": 0.0, "hole_mass_mₑ": 1.8, "hole_masses_by_direction_mₑ": {"along a": 0.93, "along c": 3.0, "along b": 4.5}, "hole_density_of_states_mass_mₑ": 4.6, "effective_density_of_valence_states_at_300_K_per_cm3": 2.5e+20, "valence_top_at": "near k = (0.41, 0.15, 0)", "distance_to_the_next_valence_band_eV": 0.0}, "ground_state": {"method": "r²SCAN", "program": "dft", "energy_above_hull_meV_per_atom": 0, "magnetic_order": "none"}, "notes_on_the_results": {"notes": ["HSE06 puts the valence top at Γ, so the holes' masses may differ from these."]}, "run_times": {"this_property": ["r²SCAN single point with band energies, 7 runs (48 atoms, 8 k-points): from 21 s (bands at 2 k-points) to 12 min (bands at 320 k-points) on 16 vCPUs (AMD EPYC), summing to 38 min.", "BoltzTraP2, band interpolation and Boltzmann transport (48 atoms, 11 bands, 413 irreducible k-points): 7 s on 4 vCPUs (AMD EPYC).", "Together these used 10 vCPU-hours."]}}